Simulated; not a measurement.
{"film": "amorphous In–Zn oxide (In:Zn = 1:5)", "defect": "one added H", "method": "Plane-wave PAW DFT in VASP 6.6.1, with the potentials In_d, Ga_d_GW, Zn, O and H, at 450 eV, in a periodic amorphous cell of about 72 metal atoms, made self-consistent at the one k-point (¼, ¼, ¼). Each run begins with a rough one in PBEsol, which in a charged cell gives a BRMIX warning, as it starts from neutral atoms. Every run is a single point at a structure that r²SCAN relaxed in our DFT code, in a cell that a learned potential had quenched. A defect's structure is a minimum from a search about one site. It needn't be the lowest there, nor its charge the stable one. The cell has one defect for about 100 O, and a uniform background cancels any charge. Its O are matched to the perfect film's by the least movement, which also names any vacant site, and a distance from the defect is from the nearest of that site and its H. r²SCAN and LAK are meta-GGAs, and HSE06 is a screened hybrid. A hyperfine coupling, as ESR or ENDOR sees it, is between the cell's one unpaired electron and a nucleus, with the atoms at rest, scalar relativity and no spin–orbit coupling. It has an isotropic (Fermi contact) part and a dipolar one, and its principal values include both. The core's polarisation is included for O, and left out for the metals. The nuclear g-factors are 5.586 for ¹H, −0.758 for ¹⁷O, 1.231 for ¹¹⁵In, 1.344 for ⁶⁹Ga and 0.350 for ⁶⁷Zn, from PySCF's table. An atom's spin is that within its own sphere, so the atoms' spins add up to less than one, and H's small sphere holds only about 37% of a neutral H atom's. The spread is the share of the atoms over which the spin lies, by the participation ratio of their spins' sizes. The pattern's standard deviation is that in field of all the ESR lines together, resolved splittings included, from the couplings of all the cell's In, Ga and H, taken as those isotopes, over all directions, at a g of 2 and in a much greater field. It isn't one line's width, and where one nucleus gives most of it, ESR may see separate lines. In, Ga and Zn count as bonded to O within 2.65, 2.35 and 2.5 Å, and to H within 2.45, 2.2 and 2.25, and H to O within 1.3.", "film's_making": "The film is modelled by 6 cubic, periodic and stoichiometric cells of 150 atoms, with no surface and no hydrogen of their own. A learned potential cooled each from a melt, at 30 K/ps from 1,900 to 700 K, at no pressure. Most compositions were cooled more slowly, but those like this one then tend to crystallise. 2 more of this film's cells were dropped for beginning to crystallise. r²SCAN relaxed the cells to zero pressure, though a cube keeps a shear stress of about 1 GPa, and aged them: it put a vacancy (neutral, and +2) or a proton at each O, or a hydride beside each metal atom, relaxed, undid that and relaxed again, and kept any form that was over 0.04 eV lower with no O–O or metal–metal bond. A wider search can still find lower ones. A sputtered or ALD film isn't made so, and its structure may differ.", "known_errors": "Such a form is almost never the stable one, and many sites have none. Of about 2,100, 99% lay over the mean of the two neighbouring charges in HSE06, and a neutral H atom by 1.7 to 3.2 eV. In eight small radicals in r²SCAN, each element's largest principal values were on average within 3% of those of PySCF with all electrons. In another, whose spin lies in a p orbital of O, r²SCAN's isotropic part there was 50% too large, and HSE06's 4%. At a Zn with spin in its d shell, the core's term that is left out can exceed the isotropic coupling. In six defects' cells in r²SCAN, four k-points moved the largest isotropic coupling by at most 3%, though in three the gap closed, so a larger cell, which wasn't tried, might not hold the electron so. LAK's and HSE06's values are at r²SCAN's structure, and would differ at their own. No second code has repeated a film.", "lab_check": "Against the largest principal values at ten nuclei, of interstitial Zn in ZnSe, H in CaF₂, muonium in MgO and the radicals ZnH, GaO and InO, HSE06's median miss was 5%, with eight within 30%, which passes our bars of 15% and three quarters. r²SCAN's was 5%, and LAK's 6%. But the only Ga and In among them, in GaO and InO, were 46 and 68% too small in HSE06, 30 and 44% in r²SCAN, and 10 and 12% in LAK. We found no measured coupling of a vacancy, or in a film.", "series": "Hyperfine couplings: added H atoms in amorphous In–Zn oxide (In:Zn = 1:5)", "cell": {"name": "cell 2, site 143", "atoms_with_no_defect": "In12 Zn60 O78", "side_Å": 12.24, "film's_density_g/cm³": 5.92}, "charge": "0", "hydrogen_is": "H on metal", "atoms_within_4_Å_of_the_defect_or_described_below,_by_their_numbers_in_this_cell,_xyz_in_Å": "H 150: 0.00 0.00 0.00; Zn 50: 0.78 -0.47 1.40; Zn 68: -0.97 1.42 0.16; O 93: -0.75 0.93 -1.83; O 116: -0.63 -1.90 1.29; O 149: 2.10 0.89 0.86; O 124: 1.95 -0.99 -1.28; Zn 12: 1.12 0.49 -2.32; O 143: -2.00 0.57 1.62; Zn 16: -1.51 -0.83 -2.15; Zn 14: -2.45 -1.20 0.93; O 82: 0.19 2.98 0.42; O 148: -3.03 -0.81 -0.84; O 119: -0.62 -2.58 -1.89; Zn 27: 1.92 2.66 -0.37; O 107: 0.57 0.70 3.28; Zn 61: -0.84 -3.30 -0.07; In 7: 3.56 -0.02 -0.30; O 111: 1.79 -1.83 2.49; In 8: 1.49 -2.91 -1.84; O 72: 1.96 2.27 -2.28; Zn 29: -1.32 0.66 3.51; Zn 37: -3.64 1.11 -1.00; O 78: -2.94 2.63 0.18", "electrons": "one fewer than O²⁻, OH⁻, H⁻ and H₂ need, as with a neutral H atom or a hole on O", "energy_over_the_mean_of_the_two_neighbouring_charges'_forms_(at_−1,_the_one_that_was_searched_as_H⁻_on_metal)_in_HSE06_in_dft,_which_is_positive_if_this_form_is_never_the_stable_one_eV": 2.0, "spin's_spread": {"r²SCAN": 0.063, "LAK": 0.063, "HSE06": 0.052}, "atom_with_the_most_spin_in_its_sphere": {"r²SCAN": "H 150", "LAK": "H 150", "HSE06": "H 150"}, "nuclei,_which_are_any_H_and_the_atoms_with_the_most_spin_or_contact_density": [{"nucleus": "¹H of atom 150", "neighbours_(and_how_many_O_each_metal_has)": "Zn at 1.67 Å (4 O), Zn at 1.73 Å (4 O); nearest O at 2.18 and 2.38 Å", "spin_in_s,_p_and_d": {"r²SCAN": "0.171 0.001 0.000", "LAK": "0.171 0.001 0.000", "HSE06": "0.205 0.000 0.000"}, "isotropic_coupling_MHz": {"r²SCAN": 671, "LAK": 666, "HSE06": 788}, "principal_values_MHz": {"r²SCAN": [670, 670, 672], "LAK": [665, 666, 667], "HSE06": [787, 788, 791]}}, {"nucleus": "¹⁷O of atom 93", "neighbours_(and_how_many_O_each_metal_has)": "Zn at 1.95 Å (4 O), Zn at 1.98 Å (4 O), Zn at 2.03 Å (4 O), Zn at 2.06 Å (4 O); H at 2.18 Å", "from_the_defect_Å": 2.18, "in_the_perfect_film": "Zn at 1.95 Å (4 O), Zn at 1.96 Å (4 O), Zn at 2.06 Å (4 O), Zn at 2.10 Å (4 O)", "moved_from_there_Å": 0.23, "spin_in_s,_p_and_d": {"r²SCAN": "0.005 0.111 0.000", "LAK": "0.005 0.117 0.000", "HSE06": "0.006 0.118 0.000"}, "isotropic_coupling_MHz": {"r²SCAN": -42.5, "HSE06": -43.0}, "principal_values_MHz": {"r²SCAN": [-21.3, -21.6, -84.7], "LAK": [-26.5, -26.9, -89.1], "HSE06": [-20.3, -20.7, -88.1]}}, {"nucleus": "¹⁷O of atom 116", "neighbours_(and_how_many_O_each_metal_has)": "Zn at 1.97 Å (4 O), Zn at 1.97 Å (4 O), Zn at 1.98 Å (4 O), Zn at 2.02 Å (4 O)", "from_the_defect_Å": 2.38, "in_the_perfect_film": "Zn at 1.93 Å (4 O), Zn at 1.96 Å (4 O), Zn at 1.97 Å (4 O), Zn at 1.99 Å (4 O)", "moved_from_there_Å": 0.19, "spin_in_s,_p_and_d": {"r²SCAN": "0.006 0.108 0.000", "LAK": "0.006 0.114 0.000", "HSE06": "0.006 0.113 0.000"}, "isotropic_coupling_MHz": {"r²SCAN": -45.6, "LAK": -50.4, "HSE06": -45.5}, "principal_values_MHz": {"r²SCAN": [-25.0, -25.2, -86.7], "LAK": [-30.1, -30.4, -90.8], "HSE06": [-23.7, -23.9, -88.9]}}, {"nucleus": "⁶⁷Zn of atom 50", "neighbours": "O at 1.97, 2.02, 2.02 and 2.22 Å; H at 1.67 Å; nearest metal Zn at 2.86 Å", "from_the_defect_Å": 1.67, "in_the_perfect_film": "O at 1.93, 1.96, 2.02 and 2.05 Å; nearest metal Zn at 2.76 Å", "moved_from_there_Å": 0.82, "spin_in_s,_p_and_d": {"r²SCAN": "-0.008 0.006 0.079", "LAK": "-0.009 0.004 0.083", "HSE06": "-0.009 0.009 0.072"}, "isotropic_coupling_MHz": {"r²SCAN": -38.6, "LAK": -39.4, "HSE06": -42.7}, "principal_values_MHz": {"r²SCAN": [-24.1, -34.2, -57.3], "LAK": [-24.5, -34.7, -59.0], "HSE06": [-27.1, -40.3, -60.7]}}, {"nucleus": "⁶⁷Zn of atom 68", "neighbours": "O at 1.96, 1.97, 2.06 and 2.31 Å; H at 1.73 Å; nearest metal Zn at 2.67 Å", "from_the_defect_Å": 1.73, "in_the_perfect_film": "O at 1.92, 1.98, 2.06 and 2.23 Å; nearest metal Zn at 2.76 Å", "moved_from_there_Å": 0.65, "spin_in_s,_p_and_d": {"r²SCAN": "-0.006 0.010 0.047", "LAK": "-0.006 0.009 0.049", "HSE06": "-0.007 0.013 0.043"}, "isotropic_coupling_MHz": {"r²SCAN": -29.9, "LAK": -29.2, "HSE06": -33.2}, "principal_values_MHz": {"r²SCAN": [-14.8, -33.8, -41.1], "LAK": [-13.8, -33.1, -40.7], "HSE06": [-17.2, -37.9, -44.4]}}, {"nucleus": "⁶⁷Zn of atom 16", "neighbours": "O at 1.95, 1.95, 1.97 and 2.00 Å; nearest metal Zn at 2.77 Å", "from_the_defect_Å": 2.76, "in_the_perfect_film": "O at 1.95, 1.96, 1.99 and 2.01 Å; nearest metal Zn at 2.79 Å", "moved_from_there_Å": 0.08, "spin_in_s,_p_and_d": {"r²SCAN": "-0.001 -0.001 0.001", "LAK": "-0.002 -0.002 0.001", "HSE06": "-0.001 -0.001 0.001"}, "isotropic_coupling_MHz": {"r²SCAN": -5.8, "LAK": -6.9, "HSE06": -5.5}, "principal_values_MHz": {"r²SCAN": [-5.5, -5.8, -6.1], "LAK": [-6.6, -7.0, -7.3], "HSE06": [-5.3, -5.5, -5.8]}}, {"nucleus": "¹¹⁵In of atom 7", "neighbours": "O at 2.07, 2.07, 2.09, 2.12 and 2.50 Å; nearest metal Zn at 3.13 Å", "from_the_defect_Å": 3.57, "in_the_perfect_film": "O at 2.09, 2.12, 2.13, 2.26 and 2.26 Å; nearest metal Zn at 2.96 Å", "moved_from_there_Å": 0.26, "spin_in_s,_p_and_d": {"r²SCAN": "-0.001 -0.001 0.001", "LAK": "-0.001 -0.002 0.001", "HSE06": "-0.001 -0.001 0.001"}, "isotropic_coupling_MHz": {"r²SCAN": -30.0, "LAK": -36.2, "HSE06": -27.9}, "principal_values_MHz": {"r²SCAN": [-29.4, -29.8, -30.7], "LAK": [-35.5, -36.1, -37.0], "HSE06": [-27.5, -27.6, -28.7]}}], "ESR_pattern's_standard_deviation_mT": {"whole": {"r²SCAN": 12.6, "LAK": 12.7, "HSE06": 14.5}, "without_the_nucleus_that_adds_most": {"r²SCAN": 3.8, "LAK": 4.3, "HSE06": 3.5}}, "run_times": ["r²SCAN single point with spin, and hyperfine couplings, in VASP (151 atoms): 1,441 s on 16 vCPUs (AMD EPYC).", "LAK single point with spin, and hyperfine couplings, in VASP (151 atoms): 1,635 s on 16 vCPUs (AMD EPYC).", "HSE06 single point with spin, and hyperfine couplings, in VASP (151 atoms): 3,698 s on 32 vCPUs (AMD EPYC)."]}